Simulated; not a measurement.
{"formula": "RbDyS2", "space_group": "R-3m", "property": "effective masses", "method": {"name": "r²SCAN+rVV10 without spin–orbit coupling or phonons, as the bare bands' conductivity masses, averaged over each edge's carriers at 300 K", "program": "Our DFT code and BoltzTraP2 26.3.1", "known_error": "We have no test with 4f electrons in the core, and in our tests against HSE06 with spin–orbit coupling, r²SCAN's mean masses were 8% off for the electrons of 12 semiconductors and 13% off for the holes of nine, which were mostly too light."}, "notes": ["A carrier's mass is the harmonic mean over directions.", "The distance to the next band is the least at one k-point, among the states within 0.1 eV of the edge.", "Real 4f levels, which are left out, can lie within the gap, and then take the place of a band edge.", "Spin–orbit coupling splits a degenerate valence top, and can make the holes' density-of-states mass lighter.", "Coordinates of k are in the reciprocal axes of the conventional cell.", "The remaining notes are on the crystal's structure and ground state.", "Dy is calculated as trivalent, with its 4f electrons held in the core, so their moment and levels are left out. Its PAW file is pslibrary's, regenerated with an added f projector that was set by agreement with VASP.", "The gap in r²SCAN+rVV10 is usually too narrow, but the 4f levels that are left out, above all Pr's and Tb's, can really lie inside a wide gap, and make the real one narrower still."], "values": {"electron_mass_mₑ": 0.53, "electron_masses_by_direction_mₑ": {"in the ab plane": 0.48, "along c": 0.67}, "electron_density_of_states_mass_mₑ": 1.3, "effective_density_of_conduction_states_at_300_K_per_cm3": 3.8e+19, "conduction_bottom_at": "zone-boundary point k = (0, 0.5, 1)", "distance_to_the_next_conduction_band_eV": 2.71, "hole_mass_mₑ": 0.86, "hole_masses_by_direction_mₑ": {"in the ab plane": 0.61, "along c": 4.3}, "hole_density_of_states_mass_mₑ": 1.8, "effective_density_of_valence_states_at_300_K_per_cm3": 5.8e+19, "valence_top_at": "Γ", "distance_to_the_next_valence_band_eV": 0.0}, "structure": {"cell": {"a": 4.036, "c": 22.828}, "sites": [["Rb", "3a", 0, 0, 0], ["Dy", "3b", 0, 0, 0.5], ["S", "6c", 0, 0, 0.2312]], "relaxed_in": "r²SCAN+rVV10", "starting_structure": "a measured one from the Crystallography Open Database"}, "ground_state": {"method": "r²SCAN+rVV10", "program": "our DFT code", "energy_above_hull_meV_per_atom": 0, "magnetic_order_without_4f_moments": "none"}, "notes_on_the_results": {"notes": ["Two bands meet at the valence top."]}, "run_times": {"this_property": ["Our DFT code, r²SCAN+rVV10 single point with band energies, 6 runs (4 atoms, 100 k-points): from 6 s (bands at 58 k-points) to 11 s (bands at 253 k-points) on 4 vCPUs (AMD EPYC), summing to 50 s.", "BoltzTraP2, band interpolation and Boltzmann transport (4 atoms, 4 bands, 641 irreducible k-points): 46 s on 4 vCPUs (AMD EPYC).", "Together these used 6.4 vCPU-minutes."]}}